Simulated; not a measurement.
{"material": "amorphous Sc₀.₇Si₀.₃O₁N₀.₄₃ on GaN", "family": "amorphous insulators on GaN and silicon carbide", "design": {"channel": "GaN", "host": "Sc", "guest": "Si", "share": 0.3, "nitrogen": 0.3}, "what": "one cell of amorphous Sc₀.₇Si₀.₃O₁N₀.₄₃", "formula": "Sc32N20O46Si14", "method": "Quenched from the melt with the learned potential PET-MAD, which also gave the vibrations, and relaxed with its cell in r²SCAN (our DFT code). The gap with vibrations is from one snapshot, so its difference from the gap at rest is noisy. A gap is at Γ. It passes over one filled level for every 20 anions, and up to as many empty ones that are spread over fewer than ten atoms. The optical permittivity is from r²SCAN in VASP.", "check_against_measurements": {"summary": "Barriers for holes were compared with 18 photoemission values from three groups, mostly of simple oxides on GaN. A change of insulator within one group's values was 0.63 eV off, against 1.03 eV for predicting no change, but among the metal oxides alone it was hardly better than predicting no change. Barriers for electrons failed the same check (1.6 eV off, no better than no change), and oxynitrides, the interface's own dipole and the other properties are unchecked.", "properties": {"barrier for holes": {"bar": "missed, with an error in a change of 0.63 eV, where 0.5 was allowed and predicting no change gives 1.03", "least_change_taken_as_resolved": "0.65 eV"}}, "failed": {"barrier for electrons": "an error in a change of 1.63 eV, against a bar of 0.50 and 1.60 for predicting no change"}}, "known_limit": "Against 12 measured cases on GaN and SiC, ten of this method's conduction edges were within about 0.8 eV, as often high as low. MgO's was about 3 eV too low, and that of an oxide of Al and Ti 1.5 eV too high. So a change in the barrier for electrons between insulators was no better than predicting none.", "caveats": ["By our own rule, a cell is partly crystallised if its cations' strongest Bragg peak is over half a perfect crystal's. Glassy ones have 0.15 to 0.4 of it, and some lie between.", "The hybrid's gaps of these glasses can miss those of real films by about 2 eV either way. Silica's is 9.9 eV against a measured 8.9 (Afanas'ev and Stesmans, 2000), and MgO's barriers on GaN are 2.3 eV for holes and 0.1 for electrons, against a measured 1.2 and 2.8 (Supardan and colleagues, 2019)."], "quench_ps": 14.4, "partly_crystallised": false, "gap_ev": {"r2scan": 3.412, "hse06": 4.402, "dielectric_dependent_pbe0": 5.125, "dielectric_dependent_pbe0_with_vibrations": 4.584}, "cations": {"Sc": {"anions_around": 5.594, "median_bond_angstrom": 2.14}, "Si": {"anions_around": 4.0, "median_bond_angstrom": 1.678}}, "largest_force_left_ev_angstrom": 0.18, "structure_from_learned_potential": {"lattice_angstrom": [[11.279, 0.0, 0.0], [0.0, 11.279, 0.0], [0.0, 0.0, 11.279]], "sites_fractional": [["Sc", 0.8017, 0.2003, 0.3936], ["N", 0.7523, 0.9484, 0.6974], ["Si", 0.8972, 0.4631, 0.2982], ["O", 0.5341, 0.9355, 0.158], ["Si", 0.0019, 0.3787, 0.4745], ["Sc", 0.1781, 0.3971, 0.7363], ["Sc", 0.1686, 0.5809, 0.1723], ["N", 0.5299, 0.1638, 0.7366], ["O", 0.5365, 0.1154, 0.3196], ["N", 0.8565, 0.9142, 0.2983], ["O", 0.3228, 0.5115, 0.1013], ["Sc", 0.1675, 0.6676, 0.854], ["Si", 0.4261, 0.457, 0.5965], ["O", 0.7547, 0.1774, 0.2285], ["O", 0.3654, 0.5892, 0.5629], ["N", 0.1317, 0.4109, 0.5373], ["O", 0.3665, 0.7628, 0.4027], ["Si", 0.8498, 0.0553, 0.7499], ["O", 0.5128, 0.7992, 0.6692], ["Sc", 0.4222, 0.5543, 0.2507], ["O", 0.9801, 0.5395, 0.2062], ["O", 0.9628, 0.9025, 0.4902], ["Sc", 0.4003, 0.5009, 0.9379], ["Sc", 0.6553, 0.2857, 0.6698], ["N", 0.5872, 0.8844, 0.4115], ["O", 0.2084, 0.1896, 0.7052], ["O", 0.1146, 0.9865, 0.969], ["O", 0.9743, 0.3311, 0.3349], ["N", 0.6366, 0.3931, 0.8343], ["O", 0.1032, 0.8405, 0.7929], ["Sc", 0.8269, 0.1189, 0.0685], ["Sc", 0.0716, 0.8495, 0.6164], ["O", 0.8442, 0.4309, 0.6724], ["O", 0.6282, 0.4673, 0.06], ["O", 0.3611, 0.3868, 0.7056], ["Sc", 0.7462, 0.5424, 0.5384], ["Sc", 0.6361, 0.3002, 0.1709], ["Si", 0.7171, 0.4089, 0.9614], ["Si", 0.9066, 0.3022, 0.6972], ["N", 0.5285, 0.8672, 0.8921], ["N", 0.8071, 0.1981, 0.7269], ["N", 0.5784, 0.5819, 0.3807], ["Sc", 0.2894, 0.0091, 0.4286], ["Sc", 0.3791, 0.2067, 0.6291], ["O", 0.2258, 0.7484, 0.1942], ["N", 0.7657, 0.7207, 0.1446], ["Sc", 0.9188, 0.6446, 0.0567], ["Sc", 0.0484, 0.5886, 0.5604], ["Sc", 0.5669, 0.9809, 0.7205], ["Si", 0.2847, 0.651, 0.452], ["O", 0.189, 0.976, 0.5744], ["Sc", 0.0811, 0.1846, 0.2522], ["N", 0.5749, 0.4835, 0.6217], ["O", 0.7668, 0.9407, 0.0756], ["Sc", 0.0976, 0.1362, 0.5713], ["Sc", 0.6231, 0.824, 0.0605], ["Sc", 0.2645, 0.3583, 0.3928], ["O", 0.0741, 0.5583, 0.7369], ["Sc", 0.5389, 0.7301, 0.4874], ["O", 0.7254, 0.7249, 0.5379], ["N", 0.4201, 0.3429, 0.4977], ["O", 0.3508, 0.0052, 0.2551], ["O", 0.733, 0.6021, 0.7392], ["O", 0.9493, 0.2667, 0.5559], ["N", 0.4906, 0.1708, 0.0935], ["N", 0.979, 0.823, 0.0968], ["O", 0.6985, 0.0745, 0.478], ["O", 0.1693, 0.7118, 0.5215], ["N", 0.5158, 0.6109, 0.8372], ["O", 0.0914, 0.6227, 0.0038], ["N", 0.7574, 0.4309, 0.2655], ["O", 0.7234, 0.2678, 0.0053], ["O", 0.3247, 0.8882, 0.0484], ["O", 0.4506, 0.0505, 0.5258], ["Sc", 0.6655, 0.5836, 0.2097], ["N", 0.9188, 0.5067, 0.4485], ["Si", 0.6102, 0.5245, 0.7631], ["Si", 0.4802, 0.7482, 0.8008], ["Si", 0.8451, 0.851, 0.1643], ["O", 0.3384, 0.0043, 0.8344], ["O", 0.9411, 0.7106, 0.637], ["Si", 0.5659, 0.0294, 0.4332], ["Si", 0.979, 0.9676, 0.3623], ["O", 0.869, 0.0364, 0.8934], ["O", 0.8861, 0.7231, 0.8764], ["O", 0.3367, 0.7675, 0.844], ["O", 0.9707, 0.11, 0.3989], ["O", 0.1111, 0.9724, 0.2973], ["O", 0.508, 0.6955, 0.1534], ["O", 0.2558, 0.5198, 0.8514], ["Sc", 0.9677, 0.8871, 0.9249], ["Sc", 0.9046, 0.5515, 0.8005], ["O", 0.8412, 0.4845, 0.955], ["N", 0.2151, 0.2948, 0.2306], ["Si", 0.4771, 0.0641, 0.1953], ["N", 0.2603, 0.549, 0.3458], ["Sc", 0.1661, 0.0273, 0.8091], ["O", 0.7094, 0.3213, 0.4934], ["Sc", 0.7624, 0.8912, 0.4632], ["Sc", 0.3936, 0.8226, 0.2156], ["Sc", 0.3592, 0.3124, 0.1292], ["Sc", 0.147, 0.8977, 0.1274], ["N", 0.4846, 0.3847, 0.2463], ["O", 0.0169, 0.3268, 0.7823], ["O", 0.9837, 0.1439, 0.1199], ["O", 0.2277, 0.1696, 0.4518], ["Sc", 0.5261, 0.2288, 0.9133], ["Si", 0.3776, 0.8956, 0.9178], ["O", 0.9922, 0.0376, 0.6995], ["Sc", 0.7916, 0.7694, 0.7088], ["Sc", 0.5716, 0.3995, 0.4044], ["O", 0.3912, 0.3285, 0.9472]]}, "structure_after_r2scan": {"lattice_angstrom": [[11.534, -0.099, 0.173], [-0.099, 10.953, -0.02], [0.173, -0.02, 11.37]], "sites_fractional": [["Sc", 0.8053, 0.2105, 0.3855], ["N", 0.7549, 0.939, 0.6657], ["Si", 0.9192, 0.4806, 0.303], ["O", 0.5253, 0.9329, 0.1672], ["Si", 0.0118, 0.3742, 0.4658], ["Sc", 0.1621, 0.3949, 0.7364], ["Sc", 0.1827, 0.5839, 0.1802], ["N", 0.5231, 0.162, 0.7255], ["O", 0.5407, 0.1147, 0.3152], ["N", 0.8899, 0.8843, 0.3188], ["O", 0.3275, 0.5072, 0.0989], ["Sc", 0.1293, 0.6682, 0.8551], ["Si", 0.4264, 0.4727, 0.6153], ["O", 0.7511, 0.1998, 0.225], ["O", 0.3775, 0.6046, 0.5613], ["N", 0.1378, 0.3611, 0.5296], ["O", 0.3722, 0.7785, 0.4136], ["Si", 0.8459, 0.0471, 0.7283], ["O", 0.5263, 0.7998, 0.6787], ["Sc", 0.4291, 0.5407, 0.248], ["O", 0.0006, 0.5488, 0.2035], ["O", 0.0989, 0.9483, 0.4461], ["Sc", 0.3608, 0.4905, 0.9115], ["Sc", 0.6439, 0.2974, 0.6789], ["N", 0.6015, 0.8709, 0.4121], ["O", 0.2093, 0.2012, 0.7164], ["O", 0.1242, 0.9855, 0.9582], ["O", 0.9749, 0.3372, 0.3252], ["N", 0.6249, 0.3969, 0.8451], ["O", 0.1063, 0.8434, 0.7847], ["Sc", 0.815, 0.1262, 0.0591], ["Sc", 0.0801, 0.8797, 0.6162], ["O", 0.8179, 0.4301, 0.6614], ["O", 0.6311, 0.4446, 0.0893], ["O", 0.3426, 0.4398, 0.7288], ["Sc", 0.7429, 0.5132, 0.4881], ["Sc", 0.6023, 0.2697, 0.1701], ["Si", 0.6992, 0.3915, 0.9703], ["Si", 0.8853, 0.2998, 0.677], ["N", 0.5359, 0.8691, 0.91], ["N", 0.7921, 0.1894, 0.7144], ["N", 0.5687, 0.5619, 0.3807], ["Sc", 0.2875, 0.9736, 0.451], ["Sc", 0.3771, 0.1849, 0.6168], ["O", 0.2223, 0.7554, 0.2253], ["N", 0.7717, 0.7204, 0.1451], ["Sc", 0.934, 0.6545, 0.0621], ["Sc", 0.0402, 0.6176, 0.5597], ["Sc", 0.5776, 0.9864, 0.6808], ["Si", 0.2923, 0.6578, 0.4557], ["O", 0.2319, 0.9827, 0.627], ["Sc", 0.0602, 0.1929, 0.2153], ["N", 0.5728, 0.4973, 0.6358], ["O", 0.7605, 0.9549, 0.1159], ["Sc", 0.1138, 0.1604, 0.5711], ["Sc", 0.6247, 0.8237, 0.0758], ["Sc", 0.2735, 0.3419, 0.3906], ["O", 0.0591, 0.5571, 0.7182], ["Sc", 0.5425, 0.711, 0.4954], ["O", 0.7262, 0.7033, 0.5309], ["N", 0.4115, 0.3466, 0.5272], ["O", 0.3501, 0.9973, 0.281], ["O", 0.731, 0.6149, 0.7848], ["O", 0.9333, 0.2675, 0.5397], ["N", 0.4664, 0.1605, 0.0986], ["N", 0.9656, 0.8391, 0.0847], ["O", 0.7048, 0.0724, 0.4599], ["O", 0.1801, 0.7185, 0.5262], ["N", 0.4971, 0.6128, 0.8473], ["O", 0.1242, 0.6824, 0.0309], ["N", 0.7771, 0.4717, 0.304], ["O", 0.6887, 0.2422, 0.9997], ["O", 0.3286, 0.8821, 0.0615], ["O", 0.4694, 0.0365, 0.5243], ["Sc", 0.6719, 0.5816, 0.2155], ["N", 0.9457, 0.5123, 0.4509], ["Si", 0.6057, 0.5348, 0.7794], ["Si", 0.4819, 0.7584, 0.812], ["Si", 0.8479, 0.8546, 0.1762], ["O", 0.3617, 0.0393, 0.8812], ["O", 0.944, 0.7579, 0.608], ["Si", 0.5758, 0.0206, 0.4217], ["Si", 0.0088, 0.9758, 0.3387], ["O", 0.8594, 0.0141, 0.8699], ["O", 0.9453, 0.6824, 0.8835], ["O", 0.3411, 0.7986, 0.8416], ["O", 0.9644, 0.1141, 0.3704], ["O", 0.0952, 0.002, 0.2253], ["O", 0.5156, 0.6929, 0.1661], ["O", 0.1913, 0.4989, 0.8824], ["Sc", 0.9806, 0.8945, 0.9136], ["Sc", 0.8916, 0.5166, 0.8098], ["O", 0.8287, 0.4567, 0.9642], ["N", 0.2049, 0.2938, 0.2332], ["Si", 0.4611, 0.0579, 0.2061], ["N", 0.2739, 0.549, 0.3516], ["Sc", 0.2041, 0.0248, 0.8074], ["O", 0.6938, 0.3211, 0.4893], ["Sc", 0.7672, 0.8856, 0.4608], ["Sc", 0.3887, 0.8157, 0.2245], ["Sc", 0.3408, 0.3096, 0.1247], ["Sc", 0.1473, 0.8697, 0.1066], ["N", 0.456, 0.3575, 0.2619], ["O", 0.9886, 0.3344, 0.764], ["O", 0.964, 0.1877, 0.0798], ["O", 0.2607, 0.1542, 0.4701], ["Sc", 0.4874, 0.1927, 0.9102], ["Si", 0.3926, 0.9065, 0.9371], ["O", 0.9837, 0.0384, 0.6675], ["Sc", 0.785, 0.7568, 0.6852], ["Sc", 0.5459, 0.3752, 0.4119], ["O", 0.3731, 0.3145, 0.9416]]}, "run_times": ["r²SCAN and HSE06 on the channel's crystal in our DFT code (4 atoms): 11 s on 16 vCPUs (Intel Xeon).", "melt, quench and vibrations of the glass with PET-MAD, 6 runs (112 atoms): 2,162 to 3,816 s each on 4 vCPUs (AMD EPYC).", "r²SCAN relaxation of the glass in our DFT code, 6 runs (112 atoms): 128 to 988 s each on 16 vCPUs (AMD EPYC, Intel Xeon).", "levels of the glass in our DFT code, once with HSE06 and twice with dielectric-dependent PBE0, 6 runs (112 atoms): 221 to 437 s each on 16 vCPUs (AMD EPYC).", "melt and quench of the insulator on the channel with PET-MAD, 10 runs (298 atoms): 1,197 to 2,655 s each on 16 vCPUs (AMD EPYC, Intel Xeon).", "r²SCAN relaxation of the stack in our DFT code, 10 runs (388 atoms): 313 to 947 s each on 16 vCPUs (AMD EPYC, Intel Xeon)."]}